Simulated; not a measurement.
{"formula": "Fe2CoGaN", "space_group": "P4/mmm", "property": "relaxed structure and formation energy", "method": {"name": "r²SCAN", "program": "dft", "known_error": "On magnetic metals in our tests, it missed measured formation enthalpies by 0.08 eV per atom and volumes by 2% on average. Its competing phases and elements may have used any of our builds. Put on one zero, their energies agreed within 0.13 meV per atom in nine of ten, but about one magnetic run in fifty ended in another state."}, "notes": ["A learned potential took the relaxation's first steps, and DFT finished it. No distortion of lower symmetry was looked for, except any that an order of spins or orbitals brings, so the crystal may be unstable against one.", "The hull is built from a list of measured and predicted phases of these elements, in the same method. Most of those were relaxed by a learned potential and then loosely by DFT, which in a few left the potential's cell as it was.", "In our tests the cohesive energies of 22 transition metals missed by 0.4 eV per atom on average, and a compound carries its elements' errors in proportion.", "The states at the Fermi level are averaged over about 0.1 eV.", "Our list of phases has no other structure of this formula, so none was compared.", "r²SCAN can give a metal moments that are too large, or that the real one lacks, and can choose the wrong order."], "values": {"formation_energy_eV_per_atom": -0.079, "energy_above_hull_meV_per_atom": 282, "cohesive_energy_eV_per_atom": 4.42, "band_gap_eV": 0.0, "states_at_fermi_level_per_eV_per_atom": 0.56, "unenhanced_sommerfeld_coefficient_mJ_per_K2_per_mol_of_atoms": 1.31, "density_g_per_cm3": 7.85, "volume_Å3_per_atom": 10.76, "magnetic_order": "ferromagnetic", "kind_of_order_is_decided_in_this_method": true, "net_moment_μB_per_formula_unit": 5.41, "dimensions_of_bonding": 3, "is_polar": false, "nearest_neighbours_Å": {"Fe–N": 1.88, "Co–N": 1.9, "Co–Ga": 2.66}, "neighbours": {"Fe": "2 N at 1.88 Å (180° apart), 4 Fe at 2.66 Å, 4 Co at 2.67 Å and 4 Ga at 2.67 Å", "Co": "2 N at 1.90 Å (180° apart), 4 Ga at 2.66 Å and 8 Fe at 2.67 Å", "Ga": "4 Co at 2.66 Å and 8 Fe at 2.67 Å [cuboctahedron]", "N": "4 Fe at 1.88 Å and 2 Co at 1.90 Å [NFe₄Co₂ octahedron]"}, "shortest_distances_of_other_pairs_Å": {"Co–Co": 3.77, "Ga–Ga": 3.77}, "lowest_mixture_of_other_formulas": [{"formula": "GaN", "space_group": "P6_3mc", "share_of_atoms": 0.4, "formation_energy_eV_per_atom": -0.653, "structure_is_from": "the Materials Project"}, {"formula": "Fe5Co3", "space_group": "Im-3m", "share_of_atoms": 0.32, "formation_energy_eV_per_atom": -0.182, "structure_is_from": "the Materials Project"}, {"formula": "Fe5Co2", "space_group": "R-3m", "share_of_atoms": 0.28, "formation_energy_eV_per_atom": -0.146, "structure_is_from": "Alexandria"}], "energy_above_that_mixture_meV_per_atom": 282}, "structure": {"cell": {"a": 3.765, "c": 3.793}, "sites": [["Fe", "2e", 0, 0.5, 0.5], ["Co", "1a", 0, 0, 0], ["Ga", "1c", 0.5, 0.5, 0], ["N", "1b", 0, 0, 0.5]], "relaxed_in": "r²SCAN", "before_relaxation": {"source": "a calculated one from the Alexandria database", "space_group": "P4/mmm", "cell": {"a": 3.768, "c": 3.79}, "sites": [["Fe", "2e", 0, 0.5, 0.5], ["Co", "1a", 0, 0, 0], ["Ga", "1c", 0.5, 0.5, 0], ["N", "1b", 0, 0, 0.5]]}}, "notes_on_the_results": {"notes": ["The formation energy is relative to ferromagnetic bcc Fe, ferromagnetic fcc Co (lower in r²SCAN than its usual form), α-Ga and N₂ molecules."]}, "run_times": {"relaxation_and_ground_state": ["The learned potential PET-OMat, first guess at the structure, which DFT may not use (5 atoms): 9 s on 4 vCPUs (Intel Xeon).", "r²SCAN single point, 23 runs: from 5 s (5 atoms, 588 k-points, light settings) to 56 s (10 atoms, 320 k-points, spin-polarised, light settings) on 4 vCPUs (AMD EPYC), summing to 5.5 min.", "r²SCAN single point, 4 runs (spin-polarised): from 7 s (10 atoms, 300 k-points, light settings) to 20 s (20 atoms, 256 k-points, light settings) on 16 vCPUs (AMD EPYC), summing to 49 s.", "r²SCAN relaxation (5 atoms, 686 k-points, spin-polarised, 8 steps): 17 s on 4 vCPUs (AMD EPYC).", "r²SCAN relaxation, 5 runs (spin-polarised): from 7 s (5 atoms, 1,600 k-points, 4 steps) to 58 s (20 atoms, 192 k-points, 12 steps) on 16 vCPUs (AMD EPYC), summing to 1.9 min.", "r²SCAN single point with band energies (5 atoms, 1,600 k-points, bands at 354 k-points, spin-polarised): 10 s on 16 vCPUs (AMD EPYC).", "Together these used 70 vCPU-minutes."]}}